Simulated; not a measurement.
{"formula": "Rb2Se2", "space_group": "P-62m", "property": "surface energy and band edges", "of": {"face": "(1 1 -2 0)", "terminations": ["Rb, with 2 Rb at 0.28 Å and 6 Se at 1.73 Å beneath it as cut", "2 Rb, with Rb at 0.26 Å and 6 Se at 1.63 Å beneath it as cut"]}, "method": {"name": "r²SCAN+rVV10 on a slab, with HSE06 for the band edges that are marked so", "program": "dft", "known_error": "In our tests on ten faces, ionisation energies were on average 0.4 eV off in HSE06 and 0.8 in r²SCAN, and up to 1.1 and 1.7 too low (MgO), and seven faces' affinities 0.3 and 0.4 eV off on average, and up to 0.9 and 1.2; the surface energy is untested."}, "notes": ["The band edges are the crystal's own, and leave out the face's states in the gap, which either side may hold.", "The cut breaks 12.2 Rb–Se (3.41 to 3.54 Å) bonds per nm², for the two new faces together.", "The slab's two sides differ, so its energy and stress are their means, and any pair of numbers is in the order of the terminations.", "The slab is bare and stoichiometric. A learned potential (PET-OMat) chose its cut and starting positions, from which r²SCAN+rVV10 relaxed it, with its middle held. A reconstruction may have been missed.", "The remaining notes are on the crystal's structure and ground state.", "A real form can lie above another if it is made at high pressure or temperature. DFT can also misrank two forms, as r²SCAN puts rutile above anatase, and hcp Co above bcc.", "The gap in r²SCAN+rVV10 is typically 20 to 30% too narrow, by our tests."], "structure": {"cell": {"a": 9.272, "c": 6.145}, "sites": [["Rb", "3f", 0.3134, 0, 0], ["Rb", "3g", 0.6479, 0, 0.5], ["Se", "2e", 0, 0, 0.3045], ["Se", "4h", "1/3", "2/3", 0.1969]], "relaxed_in": "r²SCAN+rVV10", "starting_structure": "a calculated one from the Materials Project", "slab": {"atoms": 60, "thickness_A": 23.2, "surface_cell": {"a": 6.15, "b": 16.06, "gamma": 90.0}}}, "values": {"mean_surface_energy_J_per_m2": 0.28, "ionisation_energy_eV": [2.79, 3.0], "electron_affinity_eV": [1.6, 1.82], "ionisation_energy_hse06_eV": [3.16, 3.37], "electron_affinity_hse06_eV": [1.28, 1.5], "filled_surface_states_above_valence_top_eV": 0.18, "mean_tensile_surface_stress_averaged_over_directions_N_per_m": 0.2, "outer_atoms_move_out_from_slab_middle_A": [{"Rb": -0.14}, {"Rb": -0.23}]}, "ground_state": {"method": "r²SCAN+rVV10", "program": "dft", "energy_above_hull_meV_per_atom": 14, "magnetic_order": "none"}, "notes_on_the_results": {"notes": ["The remaining notes are on the crystal's structure and ground state.", "The crystal lies 14 meV per atom above another structure of this formula, one built by analogy with a form of RbTe, in space group Pbam."]}, "run_times": {"this_property": ["The learned potential PET-OMat, first guess at the structure, which DFT may not use (12 atoms): 11 s on 4 vCPUs (AMD EPYC).", "The learned potential PET-OMat, screening and relaxations of candidate slabs, 3 runs (at most 128 atoms): from 49 s (1 face) to 4.3 min (11 faces) on 16 vCPUs, summing to 6.8 min.", "r²SCAN+rVV10 single point, 18 runs: from 14 s (12 atoms, 396 k-points) to 6.2 min (120 atoms, 20 k-points, cell with vacuum) on 16 vCPUs (AMD EPYC), summing to 24 min.", "r²SCAN+rVV10 single point, 6 runs: from 16 s (12 atoms, 36 k-points) to 25 s (36 atoms, 2 k-points, cell with vacuum) on 4 vCPUs (AMD EPYC), summing to 1.9 min.", "r²SCAN+rVV10 relaxation in a fixed cell, 6 runs (cell with vacuum): from 22 s (24 atoms, 6 k-points, 5 steps) to 6.9 min (72 atoms, 6 k-points, 16 steps) on 16 vCPUs, summing to 11 min.", "r²SCAN+rVV10 single point with band energies, 3 runs (bands at 14 k-points, cell with vacuum): from 68 s (36 atoms, 12 k-points) to 3.4 min (72 atoms, 8 k-points) on 16 vCPUs (AMD EPYC), summing to 6.0 min.", "r²SCAN+rVV10 single point with band energies, 2 runs (12 atoms, bands at 1 k-point): 13 s (45 k-points) and 16 s (36 k-points) on 4 vCPUs (AMD EPYC).", "HSE06 single point with band energies (12 atoms, 45 k-points, bands at 1 k-point): 24 s on 16 vCPUs (AMD EPYC).", "HSE06 single point, 2 runs (cell with vacuum): 32 s (24 atoms, 4 k-points) and 36 s (36 atoms, 2 k-points) on 16 vCPUs (AMD EPYC).", "Together these used 13 vCPU-hours.", "These runs were for 6 cuts of its faces together."]}}